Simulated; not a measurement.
{"formula": "CuVS2", "space_group": "R3m", "property": "electric field gradients and quadrupole couplings", "method": {"name": "r²SCAN", "program": "dft", "known_error": "In our tests on 74 crystals, none a known magnet or with a U, 83 quadrupole couplings lay typically 10% from the measured ones, but small ones can be far off, and in four salts with nearly degenerate d orbitals Fe's Mössbauer splittings were mostly 1.6 to 3 times too large."}, "notes": ["The gradients are for atoms at rest. Vzz is the tensor's principal value of largest size. A coupling is the size of eQVzz/h, for the isotope's tabulated quadrupole moment Q (Stone, IAEA, INDC(NDS)-0833, 2021). A site's number counts its element's sites in the structure's order.", "The gradients are those of the magnetic state, whose order, uneven filling of the orbitals or slight distortion can give a site a gradient or an asymmetry that the structure's symmetry forbids. Where it makes a site's atoms differ, the largest is given. An NQR line leaves out the hyperfine field of that order, which would split it.", "The remaining notes are on the crystal's structure and ground state.", "r²SCAN can choose the wrong magnetic order, or give one to a crystal that really has none."], "caution": "The crystal's structure or ground state is in some doubt; see the notes after the results.", "values": {"sites": {"Cu": {"Vzz_1e21_V_per_m2": -5.63, "asymmetry": 0.04, "Vzz_axis": "along c (towards a neighbouring S)", "isotope": "63Cu", "quadrupole_coupling_size_MHz": 29.9, "highest_NQR_line_MHz": 15.0}, "V": {"Vzz_1e21_V_per_m2": 3.0, "asymmetry": 0.54, "isotope": "51V", "quadrupole_coupling_size_MHz": 3.78, "highest_NQR_line_MHz": 0.784}, "S1": {"Vzz_1e21_V_per_m2": -0.91, "asymmetry": 0.04, "isotope": "33S", "quadrupole_coupling_size_MHz": 1.52, "highest_NQR_line_MHz": 0.761}, "S2": {"Vzz_1e21_V_per_m2": 0.28, "asymmetry": 0.35, "isotope": "33S", "quadrupole_coupling_size_MHz": 0.465, "highest_NQR_line_MHz": 0.237}}}, "structure": {"cell": {"a": 3.32, "c": 19.346}, "sites": [["Cu", "3a", 0, 0, 0], ["V", "3a", 0, 0, 0.1469], ["S", "3a", 0, 0, 0.7358], ["S", "3a", 0, 0, 0.887]], "relaxed_in": "r²SCAN", "starting_structure": "a calculated one from the Alexandria database"}, "ground_state": {"method": "r²SCAN", "program": "dft", "energy_above_hull_meV_per_atom": 104, "magnetic_order": "antiferromagnetic"}, "notes_on_the_results": {"notes": ["Among the atoms of Cu, Vzz lies along 2 different directions.", "By Löwdin's projections, Cu's d orbitals hold 9.75 electrons, and dxy + dx²−y² − (dxz + dyz)/2 − dz² is +0.05, with z along the axis of Vzz. These counts move charge from anions to cations, so they compare only between sites with like neighbours, and to about 0.03 electron. A positive imbalance makes Vzz more positive, but uneven p orbitals, which aren't counted, often outweigh it.", "The remaining notes are on the crystal's structure and ground state.", "A non-collinear magnetic order, of which none was calculated, is likely to be lower.", "Without a U, the gap in r²SCAN of a compound with moments on an open d shell can be several times too narrow."]}, "run_times": {"this_property": ["r²SCAN single point with electric field gradients (16 atoms, 200 k-points, spin-polarised): 40 s on 16 vCPUs (AMD EPYC).", "r²SCAN single point (16 atoms, 200 k-points, spin-polarised): 55 s on 16 vCPUs (AMD EPYC).", "Together these used 25 vCPU-minutes."]}}